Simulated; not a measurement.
{"formula": "BaInGa2", "space_group": "Pnma", "property": "optical response and colour of a metal", "method": {"name": "r²SCAN", "program": "dft", "known_error": "In our tests on 21 metals, its reflectance near 633 nm missed the measured one by 4 percentage points in the median, but by 19 to 28 in copper, TiN and AuAl₂, and in an earlier test by 38 in VN."}, "notes": ["The spectrum is that of independent particles, without local fields or spin–orbit coupling. The free electrons' damping isn't calculated, but taken as 0.1 eV. The transitions between bands are smeared by 0.1 eV, and their lifetimes, which would smooth peaks and dips, are left out.", "A reflectance is a flat surface's at normal incidence, and the colour is that of its mirror reflection in daylight. They and ε are means over polarisations. The film is free-standing and has that mean ε, and the sunlight is AM1.5G. The sphere is far smaller than the wavelength, and a value for a range is a mean over photon energy.", "The lowest plasmon is taken as the first energy at which ε₁ rises through zero with an ε₂ under 2, or under 5 if that zero is sharp. The strongest peak of energy loss can lie far higher. Over 8 eV ε₁ often grazes zero, so the plasmon can be many eV wide, and another zero could have counted. Its energy hasn't been tested against measurement."], "structure": {"cell": {"a": 7.882, "b": 4.547, "c": 12.064}, "sites": [["Ba", "4c", 0.1315, 0.25, 0.1338], ["In", "4c", 0.1461, 0.25, 0.438], ["Ga", "4c", 0.0345, 0.25, 0.6603], ["Ga", "4c", 0.2016, 0.25, 0.8434]], "relaxed_in": "r²SCAN", "starting_structure": "a calculated one from the Alexandria database"}, "values": {"unscreened_plasma_energy_of_free_electrons_eV": 3.03, "least_unscreened_plasma_energy_over_polarisations_eV": 2.32, "polarisation_of_plasmon_and_onset": "along b", "lowest_plasmon_eV": 10.97, "interband_onset_eV": null, "reflectance_percent": {"450 nm": 55, "550 nm": 57, "633 nm": 58, "650 nm": 58}, "permittivity_at_633_nm": {"ε1": 0.12, "ε2": 27}, "interband_ε2": {"0.5 eV": 35, "0.75 eV": 24, "1 eV": 26, "1.25 eV": 25, "1.5 eV": 25, "2 eV": 25, "3 eV": 15, "5 eV": 6.0}, "colour_CIELAB": {"L*": 80, "a*": 0, "b*": 2, "C*": 2}, "sunlight_absorbed_by_an_opaque_piece_percent": 44, "daylight_through_a_10_nm_film_percent": 20, "width_of_hyperbolic_range_eV": 0.0, "absorption_of_a_small_sphere_in_water_um2_per_um3": {"400 to 700 nm": 14, "700 to 1350 nm": 4.4}, "mean_interband_ε2_from_800_to_2500_nm": 27}, "ground_state": {"method": "r²SCAN", "program": "dft", "energy_above_hull_meV_per_atom": 32, "magnetic_order": "none"}, "notes_on_the_results": {"notes": ["The free electrons' plasma energy is 3.03 eV (2.3 along a, 4.1 along b and 2.4 along c). The plasmon is given for light polarised along b, where the crystal conducts best. That polarisation's ε₁ first rises through zero at 0.82 eV, but with an ε₂ of 20 that is too damped to count as a plasmon. The lowest zero that is sharp, or has little loss, is the plasmon at 10.97 eV.", "Up to 8 eV, the mean ε₂ of the transitions between bands has a local peak of 29 at 1.8 eV. For light polarised along b, the ε₂ of the transitions between bands is already over 1 at 0.3 eV, the lowest energy that is looked at, so no onset is given. A clear window, in which it stays under 1 just above the plasmon, is looked for only where the plasmon lies under 5 eV.", "At 633 nm, by axis, ε is 3.4 + 25i along a, −5.5 + 32i along b and 2.6 + 24i along c. Depending on the polarisation, it reflects 55% along a, 64% along b and 55% along c, a contrast of 9 points.", "The absorption of a small sphere of it in water has no strong, clear peak between 0.5 and 5 eV, but rises to 88 μm² per μm³ by 5 eV. The sphere's plasmon needs ε₁ near −3.5 and a small ε₂.", "From 1.88 eV to 2.49 eV, ε₁ is negative for one polarisation and positive for another, and that is the widest of several such stretches. But to count as hyperbolic it has to be larger in size than ε₂ in both, and no such range is 0.05 eV wide. Within that stretch it comes nearest at 1.95 eV, where ε is 3.6 + 25i along a, −5.1 + 32i along b and 2.6 + 24i along c."]}, "run_times": {"this_property": ["r²SCAN single point with independent-particle optics (16 atoms, 144 k-points, 72-point k-mesh for the optics, 238 bands, k·p interpolation between the k-points): 45 s on 16 vCPUs (AMD EPYC)."]}}